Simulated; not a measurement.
{"formula": "NbCoIrGa", "space_group": "I-4m2", "property": "Bader charges", "method": {"name": "r²SCAN, with Bader's analysis of the density", "program": "our DFT code", "known_error": "In our tests on over 100 crystals, our DFT code's and VASP's mean charges of an element differed by 0.01 e in the median, and by about 0.3 e at most, in perchlorates, where our DFT code's match a calculation with all the electrons."}, "notes": ["A Bader charge is not an oxidation state: in a salt it's usually smaller, and in an alloy it also counts how the atoms share the space.", "Our own script averages the atoms' charges, and gives any maximum of the density on a bond between two like atoms of a non-metal or metalloid to those atoms.", "Electrons between the atoms, as in an electride, count as an atom's unless the density has a maximum there.", "The values leave out spin–orbit coupling.", "The remaining notes are on the crystal's structure and ground state.", "r²SCAN puts the magnetic metals Cr, Fe and Co too low in energy beside many of their compounds, so one that has been made can seem unstable, most of all where that element is among its competing phases."], "structure": {"cell": {"a": 3.934, "c": 7.225}, "sites": [["Nb", "2a", 0, 0, 0], ["Co", "2c", 0, 0.5, 0.25], ["Ir", "2d", 0, 0.5, 0.75], ["Ga", "2b", 0, 0, 0.5]], "relaxed_in": "r²SCAN", "starting_structure": "a calculated one from the Alexandria database"}, "values": {"mean_charges_e": {"Nb": 1.35, "Co": -0.23, "Ir": -1.39, "Ga": 0.27}, "mean_basin_volumes_Å3": {"Nb": 12.3, "Co": 12.2, "Ir": 19.4, "Ga": 12.1}}, "ground_state": {"method": "r²SCAN", "program": "our DFT code", "energy_above_hull_meV_per_atom": 80, "magnetic_order": "none"}, "run_times": {"this_property": ["Our DFT code, r²SCAN single point with Bader charges (4 atoms, 3,888 k-points): 40 s on 4 vCPUs (AMD EPYC)."]}}